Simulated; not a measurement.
{"material": "amorphous SiO₂/largely crystalline HfO₂ with an oxide layer of Ho, at 3.6×10¹⁴ cations/cm²", "family": "thinner and thicker dipole layers between amorphous silica and largely crystalline hafnia", "design": {"dopant": "Ho", "codopant": null, "share": 50, "cations": 4}, "added_cations_1e14_per_cm2": {"Ho": 3.63}, "method": "Learned potentials made this structure. NEP89 quenched the two films, and PET-MAD relaxed them, and then, with every mass set to 25 u, melted the middle of the stack at 5000 K, held it at 3200 K for 4.5 ps, cooled it to 1400 K in 9 ps and then to 100 K, and relaxed it. r²SCAN in our DFT code at 500 eV (PAW, Γ point, dipole correction) then relaxed it for up to 12 steps, towards 0.12 eV/Å. Atoms tagged 0 stayed where the potentials put them, and those tagged 2 moved as one body. The undoped stacks' and crystalline oxides' values were calculated beforehand in our DFT code, with the same PAW files. A threshold shift is the vacuum step of a blank, which is the same stack with a layer of HfO₂, less this stack's. The learned potential is poor for open 4f shells, so it melted Y in place of Ho, and only the DFT relaxation tells the two apart. There Ho is trivalent, with its 4f electrons held in the core, so their levels are left out of the gap. The blank's layer has as many cations as this one. What HSE06 adds to the blank is taken from a blank with eight. No cell was tested for whether bonds still join the silica to the hafnia.", "check_against_measurements": "At this dose the method failed its check. With La, Al and Y, mean shifts from the blank were 0.165 V off, where predicting no shift gives 0.166, though the three came out in the measured order. From the stack with no layer, which wasn't the check's zero, they were 0.05 V off. The measured values were interpolated or scaled from other doses, and the other elements and quantities are unchecked at this one. No measured shift was compared for Ho.", "limits": "There is no silicon channel, gate metal or fixed charge, and the layer was put at the interface by hand. The potentials have no explicit long-range electrostatics. PET-MAD's energies favour large dipoles more than r²SCAN's do, so it probably exaggerates differences between layers. The slab's free faces can set its gap. The melt's height is fixed by an assumed volume for each oxide, which the added thickness mostly repeats.", "note": "This is one small glass. Its step scatters from glass to glass by 0.6 to 1.2 V, depending on the layer, so only the mean of many is a prediction. A state's shares are as our DFT code divides it among the atoms, and another division would give other shares.", "caution": "Some of these results are doubtful; see the notes after them.", "zero_of_the_shifts": "The blank only adds HfO₂ to HfO₂, which should shift nothing, yet its vacuum step lies 0.21 ± 0.05 V from that of the stack with no layer, for an unknown cause. So the zero of these shifts is unsure by about that much, and those from the blank were mostly more negative than the measured ones. This layer's mean shift is negative from the blank and positive from the stack with no layer, so the calculation doesn't show which way it moves a threshold.", "threshold_shift_of_all_cells_V": {"mean": -0.063, "standard_error": 0.062, "cells": 128, "mean_from_the_stack_with_no_layer": 0.15}, "r2SCAN": {"vacuum_step_hafnia_less_silica_eV": -1.626, "slab_gap_eV": 4.387, "highest_filled_state_shares": {"O": 0.95, "Si": 0.03, "Hf": 0.0, "Ho": 0.02}, "lowest_empty_state_shares": {"O": 0.41, "Si": 0.0, "Hf": 0.59, "Ho": 0.0}, "threshold_shift_V": 0.116, "largest_force_left_eV_per_angstrom": 0.084, "dopants": {"Ho": {"effective_coordination_number": 4.63, "oxygen_bond_angstrom": 2.209, "share_of_its_oxygens_on_Si": 0.56, "share_of_its_oxygens_on_Hf": 0.5}}, "Si_O_Si_bridges": 44, "oxygens_on_one_Si": 8, "O_O_bonds": 0}, "structure_from_the_learned_potentials": {"cell_angstrom": [10.5, 10.5, 28.0], "elements": "O O O O O O Si O Si Si Si O O O O O Si Si Si O O O O O O Si Si Si O O O Si O O O O Si O O O O Si O O O O Si Si O O Si Si O O Si O O O O O Si Si Si Si O O O Si O O O Si O O Hf O O Hf O Hf O O O Hf O Hf O O O O Hf O Hf Hf Hf Hf O O O O O O Hf O O O Hf O Hf O O O O Hf O O Hf Hf O O O Hf O O Hf O Hf O O O Hf Hf O O O Hf Hf O O O O Hf O O Ho Ho O O Ho Ho O O O O", "tags": "1011100110110100010100100110001000010111100100001000111100111110010101012111221222212211122121112112112221111211222212122112211221112212211122211111111111", "positions_angstrom": [[8.05, 2.814, 9.68], [5.072, 6.774, 6.552], [4.607, 6.811, 10.023], [7.823, 4.397, 11.647], [6.879, 7.485, 11.045], [7.881, 7.636, 6.215], [1.552, 8.604, 6.557], [4.934, 7.938, 12.854], [3.268, 5.829, 9.813], [4.148, 9.952, 6.39], [7.696, 0.326, 11.792], [2.765, 8.622, 11.446], [2.979, 3.093, 6.459], [2.731, 2.453, 12.409], [3.766, 5.393, 8.282], [9.77, 1.144, 8.647], [4.413, 2.364, 6.691], [6.52, 8.101, 12.51], [8.202, 1.289, 9.05], [3.377, 4.712, 11.025], [1.189, 4.68, 8.041], [5.832, 3.13, 6.383], [3.874, 10.458, 12.956], [2.469, 7.542, 7.422], [9.342, 5.638, 5.494], [3.232, 4.04, 12.512], [2.987, 0.903, 11.971], [9.357, 4.074, 5.94], [6.7, 7.83, 8.406], [0.802, 9.751, 7.421], [1.619, 6.274, 9.804], [0.252, 5.694, 8.902], [4.373, 0.968, 5.842], [9.897, 6.681, 7.902], [2.63, 5.498, 5.959], [6.964, 5.402, 9.435], [3.447, 0.871, 8.844], [7.211, 1.822, 12.249], [0.694, 9.691, 9.929], [2.654, 8.315, 14.103], [1.468, 0.229, 12.146], [7.42, 2.819, 6.663], [1.883, 1.278, 8.661], [4.664, 3.876, 13.279], [0.444, 3.66, 5.853], [4.423, 2.023, 8.279], [1.805, 4.212, 6.584], [0.62, 0.262, 8.66], [6.706, 9.709, 12.388], [3.784, 10.035, 7.982], [9.432, 7.019, 6.362], [6.34, 7.835, 6.829], [0.374, 8.33, 12.411], [9.643, 4.997, 9.837], [6.24, 6.864, 9.702], [2.103, 4.788, 13.422], [8.34, 2.939, 5.254], [7.462, 1.465, 7.596], [1.237, 4.939, 18.798], [3.602, 0.783, 10.468], [5.658, 3.488, 14.511], [8.118, 4.401, 10.049], [3.585, 8.812, 12.892], [3.541, 6.37, 7.007], [8.438, 3.956, 7.339], [7.641, 0.25, 10.124], [2.795, 9.296, 5.685], [8.036, 3.162, 12.68], [5.598, 9.187, 6.265], [9.149, 0.062, 12.344], [0.24, 7.899, 5.818], [1.238, 9.219, 11.38], [7.847, 3.195, 20.727], [9.0, 3.229, 17.066], [10.309, 4.985, 17.283], [9.031, 4.995, 19.057], [7.846, 10.196, 20.728], [4.008, 1.441, 21.224], [1.209, 8.439, 18.837], [1.343, 6.69, 22.32], [7.89, 1.443, 22.685], [10.375, 6.692, 20.926], [10.374, 3.192, 20.928], [7.815, 3.206, 18.659], [2.638, 4.941, 22.696], [1.343, 3.19, 22.32], [6.528, 4.829, 18.491], [6.182, 10.112, 17.031], [8.977, 1.437, 19.063], [7.89, 4.943, 22.683], [6.597, 3.19, 22.314], [1.074, 3.34, 16.82], [9.26, 4.941, 21.212], [10.319, 1.42, 17.194], [2.416, 3.226, 18.56], [7.619, 10.239, 18.532], [0.197, 1.441, 22.74], [0.971, 6.71, 16.971], [8.97, 10.251, 17.078], [5.451, 1.44, 22.746], [3.949, 3.283, 17.186], [6.449, 8.466, 18.937], [1.343, 10.19, 22.32], [0.196, 4.942, 22.742], [2.597, 6.694, 20.738], [6.252, 6.88, 16.954], [4.892, 5.147, 17.359], [5.675, 4.773, 15.525], [4.918, 1.327, 17.124], [10.373, 10.19, 20.929], [0.082, 1.39, 15.2], [8.847, 6.615, 17.02], [5.121, 10.191, 20.933], [6.597, 6.69, 22.313], [2.638, 1.444, 22.697], [5.45, 8.44, 22.745], [2.331, 10.219, 18.599], [9.26, 1.441, 21.212], [3.697, 10.147, 17.067], [2.595, 3.195, 20.737], [7.848, 6.694, 20.727], [7.61, 6.745, 18.604], [5.406, 2.113, 15.303], [2.638, 8.443, 22.694], [4.01, 8.44, 21.223], [8.965, 8.423, 18.965], [5.01, 8.493, 17.512], [5.45, 4.94, 22.745], [7.889, 8.442, 22.682], [7.232, 3.716, 14.029], [10.288, 8.49, 17.248], [2.287, 6.725, 18.624], [0.196, 8.439, 22.742], [5.121, 3.19, 20.933], [10.238, 8.374, 15.198], [6.597, 10.189, 22.314], [9.261, 8.44, 21.212], [3.708, 6.787, 17.139], [3.761, 1.413, 19.002], [6.496, 1.711, 18.337], [5.122, 6.69, 20.931], [4.008, 4.94, 21.224], [2.595, 10.197, 20.738], [1.24, 1.535, 18.699], [0.566, 3.371, 14.405], [7.703, 5.948, 15.139], [3.74, 8.476, 19.1], [7.366, 7.358, 13.66], [10.407, 10.138, 13.912], [1.01, 6.946, 14.164], [3.744, 5.004, 19.098], [0.966, 10.158, 17.071], [9.573, 2.98, 13.004], [10.049, 5.194, 15.12]]}, "structure_after_r2SCAN": {"cell_angstrom": [10.5, 10.5, 28.0], "elements": "O O O O O O Si O Si Si Si O O O O O Si Si Si O O O O O O Si Si Si O O O Si O O O O Si O O O O Si O O O O Si Si O O Si Si O O Si O O O O O Si Si Si Si O O O Si O O O Si O O Hf O O Hf O Hf O O O Hf O Hf O O O O Hf O Hf Hf Hf Hf O O O O O O Hf O O O Hf O Hf O O O O Hf O O Hf Hf O O O Hf O O Hf O Hf O O O Hf Hf O O O Hf Hf O O O O Hf O O Ho Ho O O Ho Ho O O O O", "tags": "1011100110110100010100100110001000010111100100001000111100111110010101012111221222212211122121112112112221111211222212122112211221112212211122211111111111", "positions_angstrom": [[8.055, 2.823, 9.66], [5.072, 6.774, 6.552], [4.591, 6.848, 10.002], [7.76, 4.474, 11.552], [6.88, 7.525, 10.992], [7.881, 7.636, 6.215], [1.552, 8.604, 6.557], [4.981, 7.996, 12.834], [3.257, 5.864, 9.78], [4.148, 9.952, 6.39], [7.694, 0.399, 11.756], [2.836, 8.684, 11.417], [2.979, 3.093, 6.459], [2.825, 2.52, 12.409], [3.766, 5.393, 8.282], [9.77, 1.144, 8.647], [4.413, 2.364, 6.691], [6.549, 8.185, 12.435], [8.202, 1.289, 9.05], [3.365, 4.703, 10.916], [1.189, 4.68, 8.041], [5.832, 3.13, 6.383], [3.933, 10.527, 12.934], [2.469, 7.542, 7.422], [9.342, 5.638, 5.494], [3.304, 4.117, 12.426], [3.059, 0.975, 11.952], [9.357, 4.074, 5.94], [6.7, 7.83, 8.406], [0.802, 9.751, 7.421], [1.611, 6.31, 9.777], [0.252, 5.694, 8.902], [4.373, 0.968, 5.842], [9.897, 6.681, 7.902], [2.63, 5.498, 5.959], [6.934, 5.416, 9.355], [3.447, 0.871, 8.844], [7.24, 1.902, 12.215], [0.72, 9.697, 9.914], [2.725, 8.428, 14.089], [1.538, 0.309, 12.078], [7.42, 2.819, 6.663], [1.883, 1.278, 8.661], [4.804, 4.05, 13.051], [0.444, 3.66, 5.853], [4.423, 2.023, 8.279], [1.805, 4.212, 6.584], [0.62, 0.262, 8.66], [6.693, 9.794, 12.345], [3.784, 10.035, 7.982], [9.432, 7.019, 6.362], [6.34, 7.835, 6.829], [0.44, 8.438, 12.391], [9.632, 4.998, 9.816], [6.222, 6.871, 9.679], [2.217, 4.898, 13.344], [8.34, 2.939, 5.254], [7.462, 1.465, 7.596], [1.289, 5.267, 18.524], [3.658, 0.815, 10.453], [5.762, 3.691, 14.303], [8.094, 4.425, 9.969], [3.644, 8.887, 12.866], [3.541, 6.37, 7.007], [8.438, 3.956, 7.339], [7.604, 0.265, 10.104], [2.795, 9.296, 5.685], [8.092, 3.251, 12.556], [5.598, 9.187, 6.265], [9.163, 0.149, 12.259], [0.24, 7.899, 5.818], [1.312, 9.276, 11.348], [7.886, 3.54, 20.421], [9.02, 3.572, 16.768], [10.357, 5.284, 17.043], [9.075, 5.308, 18.774], [7.885, 10.542, 20.422], [4.047, 1.787, 20.918], [1.256, 8.74, 18.55], [1.382, 7.036, 22.013], [7.929, 1.789, 22.378], [10.414, 7.038, 20.619], [10.413, 3.538, 20.621], [7.842, 3.532, 18.365], [2.676, 5.286, 22.389], [1.382, 3.536, 22.014], [6.569, 5.147, 18.201], [6.22, 10.433, 16.745], [9.024, 1.779, 18.761], [7.929, 5.288, 22.376], [6.636, 3.535, 22.008], [1.107, 3.638, 16.562], [9.299, 5.287, 20.906], [10.358, 1.733, 16.949], [2.461, 3.545, 18.263], [7.643, 10.571, 18.234], [0.236, 1.786, 22.434], [1.033, 7.001, 16.653], [9.004, 10.562, 16.802], [5.49, 1.785, 22.439], [3.991, 3.6, 16.903], [6.482, 8.789, 18.623], [1.382, 10.535, 22.014], [0.235, 5.288, 22.435], [2.636, 7.04, 20.432], [6.302, 7.167, 16.665], [4.937, 5.466, 17.062], [5.769, 4.997, 15.283], [4.951, 1.621, 16.868], [10.412, 10.536, 20.623], [0.121, 1.674, 14.972], [8.911, 6.909, 16.768], [5.16, 10.536, 20.626], [6.636, 7.035, 22.007], [2.677, 1.79, 22.39], [5.489, 8.785, 22.439], [2.378, 10.531, 18.302], [9.299, 1.787, 20.906], [3.727, 10.465, 16.766], [2.634, 3.541, 20.431], [7.887, 7.04, 20.421], [7.639, 7.068, 18.314], [5.441, 2.322, 15.056], [2.677, 8.789, 22.388], [4.048, 8.786, 20.916], [8.991, 8.751, 18.688], [5.056, 8.805, 17.185], [5.489, 5.286, 22.439], [7.928, 8.788, 22.376], [7.368, 3.837, 13.934], [10.314, 8.805, 17.014], [2.353, 7.044, 18.315], [0.235, 8.785, 22.436], [5.16, 3.536, 20.626], [10.245, 8.649, 15.013], [6.636, 10.535, 22.008], [9.3, 8.786, 20.906], [3.759, 7.1, 16.829], [3.803, 1.74, 18.712], [6.543, 2.023, 18.062], [5.161, 7.035, 20.624], [4.047, 5.286, 20.918], [2.634, 10.542, 20.432], [1.293, 1.85, 18.427], [0.587, 3.619, 14.184], [7.8, 6.081, 14.966], [3.789, 8.805, 18.784], [7.461, 7.494, 13.552], [10.487, 10.378, 13.783], [1.023, 7.155, 14.151], [3.792, 5.345, 18.794], [0.998, 10.473, 16.8], [9.654, 3.113, 12.754], [10.077, 5.435, 14.879]]}, "notes_on_the_results": {"known_limit": "Where our DFT code holds a lanthanide's 4f shell in the core, it uses pslibrary's PAW files with an added f projector. That projector was set by agreement with VASP, so a repeat in VASP isn't wholly independent. "}, "run_times": ["melt and quench of 2 cells with the learned potential PET-MAD, 64 runs (154 atoms): 1,901 to 5,498 s each on 4 vCPUs (AMD EPYC, Intel Xeon).", "r²SCAN relaxation in our DFT code, 128 runs (154 atoms): 103 to 530 s each on 16 vCPUs (AMD EPYC, Intel Xeon).", "HSE06 single point in our DFT code, 4 runs (154 atoms): 610 to 1,066 s each on 16 vCPUs (AMD EPYC, Intel Xeon)."]}